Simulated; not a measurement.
{"formula": "Ba2PdBi5", "space_group": "I4mm", "property": "orbital make-up of the electronic states", "method": {"name": "r²SCAN+rVV10, with Löwdin's projections of the states", "program": "our DFT code", "known_error": "In our tests on 61 crystals, our DFT code and VASP agreed within 0.05 eV on a centre and 1 point on a share nine times in ten, but another choice of orbitals often changes a share by 10 to 60% of itself, and typically moves a centre by 0.1 eV, or by 0.3 for an early metal's d and 0.7 for a metal's p."}, "notes": ["Our DFT code projects the states on free atoms' orbitals, made orthogonal by Löwdin's method, and our own script averages over energy, so counts and shares are approximate.", "A shell's centre is the mean energy of the middle 80% of its filled states, over all its element's atoms, and its marks are the means around their 10% and 90% points. Its count includes its share of the bonds, so a formally empty shell has one too.", "Energies are from the Fermi level, and states are counted down to −12 eV, or −17 for Ba 5p, Bi 6s and Bi 6p. A shell may have gaps between its marks, so its centre is a mean and needn't be a level. Weight in a distant band can pull a mark far out, and the centre too.", "Densities of states are of both spins, and are converged to about 5%, except beside narrow peaks and in dips. Those at the Fermi level are averaged over about 0.1 eV, so beside a steep edge they take in its tail.", "The rest of the states lies in shells that aren't named, such as most elements' outer s, or in no orbital, as between the atoms. Most metals' empty p shells aren't projected on, so their neighbours' counts and shares take in part of that weight.", "The empty d shell of Ba is projected on for the shares, and not for the counts.", "The d shell of Ba is wide enough to take in part of the neighbours' states, so its weight at the Fermi level can be too high.", "These states are calculated without spin–orbit coupling, which would split Ba 5p and Bi 6p."], "values": {"filled_shells": {"Ba 5p": {"electrons_per_atom": 6.0, "centre_eV": -13.83, "lower_mark_eV": -14.0, "upper_mark_eV": -13.2}, "Pd 4d": {"electrons_per_atom": 9.4, "centre_eV": -3.04, "lower_mark_eV": -4.0, "upper_mark_eV": -1.7}, "Bi 6s": {"electrons_per_atom": 1.9, "centre_eV": -10.76, "lower_mark_eV": -12.1, "upper_mark_eV": -7.3}, "Bi 6p": {"electrons_per_atom": 3.6, "centre_eV": -2.34, "lower_mark_eV": -5.3, "upper_mark_eV": -0.6}}, "states_at_the_fermi_level_per_eV_per_atom": 0.4, "mean_states_per_eV_per_atom_in_ranges_from_the_fermi_level": {"−1.5 to 0 eV": 0.55, "−0.3 to 0 eV": 0.43, "0 to 0.3 eV": 0.48, "0 to 1.5 eV": 0.48}, "shares_at_the_fermi_level_percent": {"Bi 6p": 70, "Ba 5d": 16, "Pd 4d": 5, "Bi 6s": 5, "the rest": 4}, "states_at_the_fermi_level_per_eV_per_atom_of_its_element": {"Ba 5d": 0.26, "Pd 4d": 0.17, "Bi 6s": 0.03, "Bi 6p": 0.44}}, "structure": {"cell": {"a": 7.129, "c": 10.737}, "sites": [["Ba", "4b", 0, 0.5, 0], ["Pd", "2a", 0, 0, 0.1782], ["Bi", "2a", 0, 0, 0.4531], ["Bi", "8c", 0.2369, 0.2369, 0.7479]], "relaxed_in": "r²SCAN+rVV10", "starting_structure": "a calculated one from the Alexandria database"}, "ground_state": {"method": "r²SCAN+rVV10", "program": "our DFT code", "energy_above_hull_meV_per_atom": 112, "magnetic_order": "none"}, "notes_on_the_results": {"notes": ["Within 1.5 eV of the Fermi level the density of states, per eV and atom and averaged over about 0.1 eV, is highest (0.75) at the lower end of that range. Within 1.5 eV of the Fermi level it is lowest (0.40) at the Fermi level."]}, "run_times": {"this_property": ["Our DFT code, r²SCAN+rVV10 single point with density of states, 2 runs (8 atoms, 7×7×7 k-mesh, 12×12×12 k-mesh for the density of states): 77 to 86 s each on 16 vCPUs (Intel Xeon).", "Of these, the runs added for the analysis of the shells (methods run: r²SCAN+rVV10) used 23 vCPU-minutes.", "Of these, the runs added for the analysis of the Fermi level (methods run: r²SCAN+rVV10) used 21 vCPU-minutes.", "A calculation may also rest on runs that weren't added for it."]}}